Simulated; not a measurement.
{"formula": "C16H12F3N3O3S", "space_group": "P-1", "property": "electric field gradients and quadrupole couplings", "method": {"name": "r²SCAN+rVV10", "program": "dft", "known_error": "In our tests on 74 crystals, 83 quadrupole couplings of various elements lay typically 10% from the measured ones, and within 25% four times in five, though small ones can be far off."}, "notes": ["The gradients are for atoms at rest. Vzz is the tensor's principal value of largest size. A coupling is the size of eQVzz/h, for the isotope's tabulated quadrupole moment Q (Stone, IAEA, INDC(NDS)-0833, 2021). A site's number counts its element's sites in the structure's order.", "Our tests had no ²H, and no ¹⁴N in a molecule. Where water or a CH₃, NH₃ or NH₄ group turns, a measured coupling is an average, and can be far smaller.", "The remaining notes are on the crystal's structure and ground state.", "In a crystal of molecules, the gap in r²SCAN+rVV10 was typically 35 to 45% narrower than by G₀W₀ in our tests."], "structure": {"cell": {"a": 6.333, "b": 10.612, "c": 11.792, "alpha": 75.54, "beta": 89.17, "gamma": 77.34}, "sites": [["C", "2i", 0.0194, 0.3537, 0.4132], ["C", "2i", 0.0034, 0.8507, 0.6322], ["C", "2i", 0.0287, 0.6919, 0.9386], ["C", "2i", 0.0313, 0.1792, 0.0467], ["C", "2i", 0.0264, 0.06, 0.6884], ["C", "2i", 0.1001, 0.7196, 0.6309], ["C", "2i", 0.1182, 0.3547, 0.1159], ["C", "2i", 0.1196, 0.9278, 0.6881], ["C", "2i", 0.1326, 0.1247, 0.7498], ["C", "2i", 0.23, 0.2935, 0.4558], ["C", "2i", 0.2307, 0.0981, 0.0904], ["C", "2i", 0.3114, 0.1611, 0.454], ["C", "2i", 0.3298, 0.0577, 0.808], ["C", "2i", 0.3732, 0.1478, 0.1462], ["C", "2i", 0.4296, 0.6187, 0.3039], ["C", "2i", 0.4143, 0.9278, 0.7997], ["H", "2i", 0.0499, 0.5431, 0.5882], ["H", "2i", 0.0821, 0.8573, 0.9975], ["H", "2i", 0.1268, 0.8921, 0.3588], ["H", "2i", 0.0661, 0.2266, 0.7532], ["H", "2i", 0.0871, 0.4533, 0.1312], ["H", "2i", 0.1872, 0.6294, 0.9681], ["H", "2i", 0.2628, 0.6765, 0.6678], ["H", "2i", 0.2756, -0.0039, 0.083], ["H", "2i", 0.3301, 0.3471, 0.4899], ["H", "2i", 0.4143, 0.1072, 0.8565], ["H", "2i", 0.4236, 0.3125, 0.1899], ["H", "2i", 0.4746, 0.1106, 0.4889], ["O", "2i", 0.231, 0.3899, 0.8226], ["O", "2i", 0.4187, 0.7385, 0.083], ["O", "2i", 0.4926, 0.494, 0.1405], ["N", "2i", 0.1993, 0.0898, 0.4106], ["N", "2i", 0.312, 0.275, 0.1542], ["N", "2i", 0.3112, 0.8638, 0.742], ["S", "2i", 0.4587, 0.3849, 0.8407], ["F", "2i", 0.2254, 0.6026, 0.308], ["F", "2i", 0.4308, 0.7344, 0.3304], ["F", "2i", 0.4526, 0.4799, 0.6119]], "relaxed_in": "r²SCAN+rVV10", "starting_structure": "a measured one from the Crystallography Open Database"}, "values": {"sites": {"C1": {"Vzz_1e21_V_per_m2": 3.79, "asymmetry": 0.08}, "C2": {"Vzz_1e21_V_per_m2": 2.59, "asymmetry": 0.5}, "C3": {"Vzz_1e21_V_per_m2": 3.26, "asymmetry": 0.23}, "C4": {"Vzz_1e21_V_per_m2": 4.31, "asymmetry": 0.06}, "C5": {"Vzz_1e21_V_per_m2": 3.45, "asymmetry": 0.13}, "C6": {"Vzz_1e21_V_per_m2": 3.29, "asymmetry": 0.11}, "C7": {"Vzz_1e21_V_per_m2": -3.64, "asymmetry": 0.77}, "C8": {"Vzz_1e21_V_per_m2": 2.78, "asymmetry": 0.57}, "C9": {"Vzz_1e21_V_per_m2": 3.99, "asymmetry": 0.08}, "C10": {"Vzz_1e21_V_per_m2": 3.14, "asymmetry": 0.09}, "C11": {"Vzz_1e21_V_per_m2": 2.8, "asymmetry": 0.21}, "C12": {"Vzz_1e21_V_per_m2": 3.16, "asymmetry": 0.59}, "C13": {"Vzz_1e21_V_per_m2": 3.23, "asymmetry": 0.15}, "C14": {"Vzz_1e21_V_per_m2": -3.04, "asymmetry": 0.71}, "C15": {"Vzz_1e21_V_per_m2": -4.24, "asymmetry": 0.01}, "C16": {"Vzz_1e21_V_per_m2": 2.08, "asymmetry": 0.71}, "H1": {"Vzz_1e21_V_per_m2": 2.88, "asymmetry": 0.04, "isotope": "2H", "quadrupole_coupling_size_MHz": 0.199, "highest_NQR_line_MHz": 0.151}, "H2": {"Vzz_1e21_V_per_m2": 2.84, "asymmetry": 0.02, "isotope": "2H", "quadrupole_coupling_size_MHz": 0.196, "highest_NQR_line_MHz": 0.148}, "H3": {"Vzz_1e21_V_per_m2": 2.88, "asymmetry": 0.03, "isotope": "2H", "quadrupole_coupling_size_MHz": 0.199, "highest_NQR_line_MHz": 0.151}, "H4": {"Vzz_1e21_V_per_m2": 2.82, "asymmetry": 0.03, "isotope": "2H", "quadrupole_coupling_size_MHz": 0.195, "highest_NQR_line_MHz": 0.148}, "H5": {"Vzz_1e21_V_per_m2": 2.74, "asymmetry": 0.07, "isotope": "2H", "quadrupole_coupling_size_MHz": 0.189, "highest_NQR_line_MHz": 0.145}, "H6": {"Vzz_1e21_V_per_m2": 2.78, "asymmetry": 0.05, "isotope": "2H", "quadrupole_coupling_size_MHz": 0.192, "highest_NQR_line_MHz": 0.146}, "H7": {"Vzz_1e21_V_per_m2": 2.89, "asymmetry": 0.04, "isotope": "2H", "quadrupole_coupling_size_MHz": 0.2, "highest_NQR_line_MHz": 0.152}, "H8": {"Vzz_1e21_V_per_m2": 2.82, "asymmetry": 0.08, "isotope": "2H", "quadrupole_coupling_size_MHz": 0.195, "highest_NQR_line_MHz": 0.15}, "H9": {"Vzz_1e21_V_per_m2": 2.92, "asymmetry": 0.06, "isotope": "2H", "quadrupole_coupling_size_MHz": 0.202, "highest_NQR_line_MHz": 0.154}, "H10": {"Vzz_1e21_V_per_m2": 2.77, "asymmetry": 0.06, "isotope": "2H", "quadrupole_coupling_size_MHz": 0.192, "highest_NQR_line_MHz": 0.147}, "H11": {"Vzz_1e21_V_per_m2": 3.02, "asymmetry": 0.12, "isotope": "2H", "quadrupole_coupling_size_MHz": 0.208, "highest_NQR_line_MHz": 0.162}, "H12": {"Vzz_1e21_V_per_m2": 2.71, "asymmetry": 0.08, "isotope": "2H", "quadrupole_coupling_size_MHz": 0.187, "highest_NQR_line_MHz": 0.144}, "O1": {"Vzz_1e21_V_per_m2": 11.6, "asymmetry": 0.35, "isotope": "17O", "quadrupole_coupling_size_MHz": 7.21, "highest_NQR_line_MHz": 2.11}, "O2": {"Vzz_1e21_V_per_m2": 11.9, "asymmetry": 0.32, "isotope": "17O", "quadrupole_coupling_size_MHz": 7.34, "highest_NQR_line_MHz": 2.16}, "O3": {"Vzz_1e21_V_per_m2": 11.9, "asymmetry": 0.32, "isotope": "17O", "quadrupole_coupling_size_MHz": 7.37, "highest_NQR_line_MHz": 2.17}, "N1": {"Vzz_1e21_V_per_m2": -9.78, "asymmetry": 0.28, "Vzz_axis": "at 58° to its shortest bond (to C)", "isotope": "14N", "quadrupole_coupling_size_MHz": 4.84, "highest_NQR_line_MHz": 3.97}, "N2": {"Vzz_1e21_V_per_m2": 2.23, "asymmetry": 0.54, "Vzz_axis": "at 89° to the line to its nearest atom, an H", "isotope": "14N", "quadrupole_coupling_size_MHz": 1.1, "highest_NQR_line_MHz": 0.978}, "N3": {"Vzz_1e21_V_per_m2": -9.49, "asymmetry": 0.19, "Vzz_axis": "at 59° to its shortest bond (to C)", "isotope": "14N", "quadrupole_coupling_size_MHz": 4.69, "highest_NQR_line_MHz": 3.75}, "S": {"Vzz_1e21_V_per_m2": 3.23, "asymmetry": 0.16, "isotope": "33S", "quadrupole_coupling_size_MHz": 5.42, "highest_NQR_line_MHz": 2.72}, "F1": {"Vzz_1e21_V_per_m2": 27.1, "asymmetry": 0.01}, "F2": {"Vzz_1e21_V_per_m2": 27.1, "asymmetry": 0.01}, "F3": {"Vzz_1e21_V_per_m2": 27.0, "asymmetry": 0.03}}}, "ground_state": {"method": "r²SCAN+rVV10", "program": "dft", "energy_above_hull_meV_per_atom": 282, "magnetic_order": "none"}, "notes_on_the_results": {"notes": ["By Löwdin's projections, N1's p orbital along the axis of Vzz holds 1.62 electrons, and the two across it 1.14 each on average; N2's p orbital along the axis of Vzz holds 1.19 electrons, and the two across it 1.36 each on average; N3's p orbital along the axis of Vzz holds 1.61 electrons, and the two across it 1.15 each on average. These counts move charge from anions to cations, so they compare only between sites with like neighbours, and to about 0.03 electron. In our tests such counts followed large changes of a gradient, but not always those of about 10%.", "The remaining notes are on the crystal's structure and ground state.", "Its volume ends 7% smaller than in the measured structure from which it began. The calculation leaves out thermal and zero-point expansion."]}, "run_times": {"this_property": ["r²SCAN+rVV10 single point with electric field gradients (76 atoms, 60 k-points): 21 s on 16 vCPUs (AMD EPYC).", "r²SCAN+rVV10 single point (76 atoms, 60 k-points): 33 s on 16 vCPUs (AMD EPYC).", "Together these used 14 vCPU-minutes."]}}